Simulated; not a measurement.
{"material": "amorphous SiO₂/largely crystalline HfO₂ with an oxide layer of 50% Al and 50% Ta, at 10.9×10¹⁴ cations/cm²", "family": "thinner and thicker dipole layers between amorphous silica and largely crystalline hafnia", "design": {"dopant": "Ta", "codopant": "Al", "share": 50, "cations": 12}, "added_cations_1e14_per_cm2": {"Al": 5.44, "Ta": 5.44}, "method": "Learned potentials made this structure. NEP89 quenched the two films, and PET-MAD relaxed them, and then, with every mass set to 25 u, melted the middle of the stack at 5000 K, held it at 3200 K for 4.5 ps, cooled it to 1400 K in 9 ps and then to 100 K, and relaxed it. r²SCAN at 500 eV (PAW, Γ point, dipole correction) then relaxed it for up to 12 steps, towards 0.12 eV/Å. Atoms tagged 0 stayed where the potentials put them, and those tagged 2 moved as one body. The undoped stacks' and crystalline oxides' values were calculated beforehand in the DFT code, with the same PAW files. A threshold shift is the vacuum step of a blank, which is the same stack with a layer of HfO₂, less this stack's. The blank's layer has as many cations as this one. What HSE06 adds to the blank is taken from a blank with eight. No cell was tested for whether bonds still join the silica to the hafnia.", "check_against_measurements": "At this dose the method failed its check. With La, Al and Y, mean shifts from the blank were 0.37 V off, where predicting no shift gives 0.29, though the three came out in the measured order. From the stack with no layer, which wasn't the check's zero, they were 0.20 V off. The measured values were interpolated or scaled from other doses, and the other elements and quantities are unchecked at this one. Measured with Al alone, in other stacks: +40 mV for each 10¹⁴/cm² (Suarez-Segovia et al., IEEE Electron Device Letters), and +0.12 V for 0.56 nm of its oxide (Zheng et al., IEEE Transactions on Electron Devices, 2022). Measured with Ta alone, in other stacks: about +0.1 V from a cap of unknown dose (Sato et al., VLSI Symposium 2008).", "limits": "There is no silicon channel, gate metal or fixed charge, and the layer was put at the interface by hand. The potentials have no explicit long-range electrostatics. PET-MAD's energies favour large dipoles more than r²SCAN's do, so it probably exaggerates differences between layers. The slab's free faces can set its gap. The melt's height is fixed by an assumed volume for each oxide, which the added thickness mostly repeats.", "note": "This is one small glass. Its step scatters from glass to glass by 0.6 to 1.2 V, depending on the layer, so only the mean of many is a prediction. A state's shares are as the DFT code divides it among the atoms, and another division would give other shares.", "zero_of_the_shifts": "The blank only adds HfO₂ to HfO₂, which should shift nothing, yet its vacuum step lies 0.41 ± 0.05 V from that of the stack with no layer, for an unknown cause. So the zero of these shifts is unsure by about that much, and those from the blank were mostly more negative than the measured ones.", "threshold_shift_of_all_cells_V": {"mean": 0.024, "standard_error": 0.073, "cells": 128, "mean_from_the_stack_with_no_layer": 0.434}, "r2SCAN": {"vacuum_step_hafnia_less_silica_eV": -2.707, "slab_gap_eV": 3.807, "highest_filled_state_shares": {"Si": 0.03, "O": 0.96, "Hf": 0.0, "Al": 0.0, "Ta": 0.0}, "lowest_empty_state_shares": {"Si": 0.0, "O": 0.39, "Hf": 0.59, "Al": 0.0, "Ta": 0.01}, "threshold_shift_V": 0.946, "largest_force_left_eV_per_angstrom": 0.1, "dopants": {"Al": {"effective_coordination_number": 4.07, "oxygen_bond_angstrom": 1.763, "share_of_its_oxygens_on_Si": 0.17, "share_of_its_oxygens_on_Hf": 0.17}, "Ta": {"effective_coordination_number": 4.23, "oxygen_bond_angstrom": 1.881, "share_of_its_oxygens_on_Si": 0.0, "share_of_its_oxygens_on_Hf": 0.29}}, "Si_O_Si_bridges": 46, "oxygens_on_one_Si": 4, "O_O_bonds": 0}, "structure_from_the_learned_potentials": {"cell_angstrom": [10.5, 10.5, 30.0], "elements": "Si O O Si O O O O O O O O O O Si O O O O Si O Si O Si O O O Si O O Si O Si Si O O O O O Si O O Si Si Si Si Si O O O O O O Si Si O O O Si Si Si Si O O O O O O Si Si O O O O Hf O O Hf Hf O O Hf O O O O O Hf Hf O O Hf Hf O O Hf O O O O O Hf O O O Hf Hf Hf O O Hf O O O Hf O O O O O O O O Hf O Hf Hf Hf Hf O O O O O O O O Hf Hf Hf Hf O O O O Al O O O Ta O Al O O O O Ta O O O O Al O O O O O O Ta Al Ta Ta O Al O O O O Ta Al", "tags": "100111110011010010000000101011011001100100010100000110010011110011111001221221222221111112221121211121212221121212221122112211212111221212221111111111111111111111111111111111111111", "positions_angstrom": [[5.685, 5.448, 9.752], [6.033, 1.217, 6.111], [3.886, 8.082, 8.427], [3.412, 4.651, 11.44], [1.264, 1.322, 11.691], [0.739, 6.766, 11.686], [0.689, 9.355, 11.851], [7.178, 4.906, 10.108], [4.447, 2.524, 7.837], [1.002, 2.716, 5.074], [3.064, 3.196, 12.086], [7.362, 2.236, 10.744], [8.086, 0.843, 7.797], [1.346, 7.623, 9.429], [3.244, 1.565, 8.367], [6.092, 9.52, 7.643], [2.333, 5.195, 10.347], [9.304, 9.105, 7.846], [6.905, 5.936, 5.839], [1.547, 9.244, 5.678], [5.449, 5.414, 8.09], [9.769, 4.477, 8.307], [0.288, 3.91, 7.206], [2.596, 6.413, 5.801], [6.606, 0.395, 12.344], [10.462, 9.365, 5.399], [7.865, 10.169, 10.063], [6.982, 0.121, 6.813], [3.564, 5.674, 12.648], [4.716, 4.401, 10.506], [2.14, 1.703, 5.689], [9.892, 8.392, 14.979], [4.66, 8.215, 11.197], [4.805, 9.402, 8.614], [7.857, 9.764, 5.745], [9.031, 3.341, 9.17], [3.038, 8.144, 11.284], [8.753, 5.523, 7.616], [1.642, 5.239, 5.203], [2.798, 1.752, 11.439], [5.622, 3.816, 5.938], [9.032, 7.354, 5.782], [8.516, 5.862, 6.052], [7.742, 0.756, 11.29], [4.952, 2.414, 6.287], [0.126, 0.259, 11.28], [9.152, 8.893, 6.21], [4.192, 6.049, 5.781], [2.104, 0.169, 5.137], [2.278, 7.878, 5.096], [9.487, 4.816, 5.191], [2.873, 1.938, 9.845], [10.309, 0.255, 9.647], [5.515, 5.344, 6.454], [2.284, 7.912, 8.178], [5.147, 9.406, 10.178], [2.138, 6.531, 7.356], [2.01, 1.713, 7.325], [8.932, 10.358, 8.837], [1.632, 8.07, 12.149], [1.084, 6.202, 10.21], [8.138, 3.646, 10.518], [3.814, 0.082, 8.205], [1.738, 9.137, 7.281], [10.458, 5.396, 9.443], [9.228, 0.717, 11.988], [5.383, 6.886, 10.541], [3.881, 0.677, 11.972], [5.115, 0.024, 12.84], [0.465, 4.179, 5.616], [3.65, 2.209, 5.339], [5.067, 8.872, 12.66], [7.261, 10.082, 24.86], [2.013, 3.071, 24.877], [7.691, 8.35, 20.797], [2.013, 10.076, 24.865], [4.457, 6.568, 24.926], [2.162, 8.532, 20.831], [5.886, 3.072, 23.386], [9.701, 3.075, 24.923], [7.261, 3.079, 24.853], [0.64, 10.077, 23.393], [9.702, 6.578, 24.917], [3.637, 6.802, 17.673], [6.219, 9.982, 21.282], [9.266, 8.347, 19.404], [0.902, 4.792, 19.274], [4.833, 3.358, 19.543], [7.579, 4.875, 20.874], [2.013, 6.578, 24.876], [4.457, 3.066, 24.921], [0.643, 3.078, 23.402], [2.152, 4.693, 20.832], [8.617, 3.022, 20.889], [10.026, 4.826, 23.108], [4.881, 9.852, 19.753], [2.049, 8.324, 22.913], [8.87, 6.278, 16.962], [8.604, 10.323, 20.804], [2.818, 2.124, 15.594], [7.298, 8.326, 22.908], [10.208, 6.566, 19.54], [10.024, 8.328, 23.102], [1.107, 6.607, 21.194], [2.052, 4.829, 22.92], [8.556, 8.327, 24.49], [3.305, 1.319, 24.498], [7.292, 1.323, 20.571], [4.101, 4.056, 17.81], [7.299, 4.834, 22.904], [2.168, 1.115, 20.793], [4.456, 10.069, 24.924], [8.844, 6.534, 21.067], [9.702, 10.077, 24.916], [8.552, 1.326, 24.487], [7.296, 1.327, 22.902], [0.78, 10.018, 21.169], [6.243, 6.512, 21.236], [10.025, 1.33, 23.103], [4.769, 1.32, 23.102], [3.138, 2.866, 20.472], [6.4, 4.857, 19.154], [4.775, 4.823, 23.111], [3.305, 8.318, 24.499], [6.135, 3.237, 21.214], [5.127, 6.553, 19.151], [8.553, 4.826, 24.49], [9.911, 10.373, 19.169], [5.887, 10.072, 23.391], [0.799, 3.105, 21.285], [3.489, 10.159, 21.35], [3.967, 5.229, 20.243], [2.049, 1.331, 22.914], [4.773, 8.32, 23.108], [8.758, 1.673, 18.756], [7.262, 6.578, 24.869], [5.256, 1.41, 19.726], [0.643, 6.577, 23.399], [5.892, 6.573, 23.396], [3.308, 4.82, 24.504], [10.106, 3.117, 19.525], [10.145, 10.032, 17.319], [6.349, 8.129, 19.314], [4.546, 9.451, 17.692], [2.017, 7.817, 13.69], [0.344, 9.591, 15.797], [7.504, 3.645, 16.986], [6.447, 8.865, 15.946], [9.888, 5.456, 14.156], [1.05, 2.32, 15.274], [1.338, 7.839, 18.971], [6.067, 7.259, 15.548], [0.83, 3.268, 13.735], [6.071, 6.119, 17.022], [7.363, 6.738, 14.514], [8.943, 2.871, 14.69], [6.272, 10.425, 16.947], [0.505, 0.61, 14.925], [4.506, 6.739, 15.038], [5.266, 1.48, 16.81], [2.538, 5.262, 15.393], [9.709, 3.888, 13.386], [8.88, 4.929, 19.086], [4.963, 0.639, 14.32], [1.931, 8.921, 16.28], [9.0, 3.953, 11.836], [0.008, 2.788, 16.91], [4.947, 3.74, 15.18], [2.813, 8.537, 17.806], [7.583, 5.234, 17.708], [9.082, 6.753, 15.142], [8.654, 2.35, 16.429], [0.754, 1.431, 19.353], [4.546, 2.012, 15.316], [6.866, 10.455, 18.709], [7.84, 0.71, 16.152], [2.611, 10.044, 19.15], [3.893, 7.96, 20.007], [4.189, 5.068, 16.216], [3.007, 6.447, 14.081]]}, "structure_after_r2SCAN": {"cell_angstrom": [10.5, 10.5, 30.0], "elements": "Si O O Si O O O O O O O O O O Si O O O O Si O Si O Si O O O Si O O Si O Si Si O O O O O Si O O Si Si Si Si Si O O O O O O Si Si O O O Si Si Si Si O O O O O O Si Si O O O O Hf O O Hf Hf O O Hf O O O O O Hf Hf O O Hf Hf O O Hf O O O O O Hf O O O Hf Hf Hf O O Hf O O O Hf O O O O O O O O Hf O Hf Hf Hf Hf O O O O O O O O Hf Hf Hf Hf O O O O Al O O O Ta O Al O O O O Ta O O O O Al O O O O O O Ta Al Ta Ta O Al O O O O Ta Al", "tags": "100111110011010010000000101011011001100100010100000110010011110011111001221221222221111112221121211121212221121212221122112211212111221212221111111111111111111111111111111111111111", "positions_angstrom": [[5.66, 5.416, 9.738], [6.033, 1.217, 6.111], [3.886, 8.082, 8.427], [3.371, 4.584, 11.392], [1.256, 1.255, 11.711], [0.756, 6.714, 11.68], [0.634, 9.303, 11.804], [7.137, 4.855, 10.101], [4.447, 2.524, 7.837], [1.002, 2.716, 5.074], [3.05, 3.144, 12.08], [7.332, 2.177, 10.695], [8.086, 0.843, 7.797], [1.356, 7.594, 9.435], [3.244, 1.565, 8.367], [6.092, 9.52, 7.643], [2.284, 5.108, 10.302], [9.304, 9.105, 7.846], [6.905, 5.936, 5.839], [1.547, 9.244, 5.678], [5.449, 5.414, 8.09], [9.769, 4.477, 8.307], [0.288, 3.91, 7.206], [2.596, 6.413, 5.801], [6.579, 0.376, 12.351], [10.462, 9.365, 5.399], [7.857, 10.123, 10.057], [6.982, 0.121, 6.813], [3.498, 5.623, 12.589], [4.68, 4.364, 10.469], [2.14, 1.703, 5.689], [9.75, 8.305, 14.915], [4.653, 8.184, 11.183], [4.805, 9.402, 8.614], [7.857, 9.764, 5.745], [9.015, 3.318, 9.135], [3.032, 8.142, 11.28], [8.753, 5.523, 7.616], [1.642, 5.239, 5.203], [2.784, 1.692, 11.452], [5.622, 3.816, 5.938], [9.032, 7.354, 5.782], [8.516, 5.862, 6.052], [7.714, 0.712, 11.274], [4.952, 2.414, 6.287], [0.093, 0.231, 11.27], [9.152, 8.893, 6.21], [4.192, 6.049, 5.781], [2.104, 0.169, 5.137], [2.278, 7.878, 5.096], [9.487, 4.816, 5.191], [2.87, 1.875, 9.862], [10.287, 0.272, 9.645], [5.515, 5.344, 6.454], [2.284, 7.912, 8.178], [5.147, 9.387, 10.184], [2.138, 6.531, 7.356], [2.01, 1.713, 7.325], [8.921, 10.351, 8.829], [1.61, 8.05, 12.114], [1.075, 6.166, 10.193], [8.099, 3.593, 10.464], [3.814, 0.082, 8.205], [1.738, 9.137, 7.281], [10.404, 5.394, 9.47], [9.196, 0.685, 11.986], [5.363, 6.847, 10.543], [3.858, 0.634, 12.045], [5.107, -0.044, 12.862], [0.465, 4.179, 5.616], [3.65, 2.209, 5.339], [5.075, 8.814, 12.657], [7.022, 9.987, 24.768], [1.774, 2.976, 24.785], [7.448, 8.257, 20.694], [1.774, 9.98, 24.773], [4.217, 6.472, 24.834], [1.932, 8.433, 20.742], [5.646, 2.976, 23.294], [9.461, 2.979, 24.831], [7.021, 2.983, 24.761], [0.401, 9.981, 23.301], [9.463, 6.483, 24.825], [3.447, 6.755, 17.558], [5.994, 9.866, 21.192], [9.017, 8.262, 19.306], [0.672, 4.708, 19.173], [4.598, 3.255, 19.449], [7.342, 4.781, 20.783], [1.773, 6.483, 24.784], [4.217, 2.97, 24.829], [0.403, 2.982, 23.31], [1.906, 4.602, 20.733], [8.378, 2.926, 20.789], [9.786, 4.73, 23.016], [4.656, 9.762, 19.666], [1.81, 8.228, 22.821], [8.694, 6.202, 16.922], [8.37, 10.236, 20.712], [2.679, 2.002, 15.526], [7.058, 8.23, 22.816], [9.962, 6.485, 19.428], [9.784, 8.232, 23.01], [0.867, 6.518, 21.096], [1.813, 4.733, 22.828], [8.316, 8.231, 24.398], [3.066, 1.223, 24.406], [7.075, 1.229, 20.466], [3.908, 4.035, 17.737], [7.06, 4.738, 22.812], [1.956, 1.009, 20.693], [4.216, 9.973, 24.832], [8.612, 6.447, 20.97], [9.463, 9.981, 24.824], [8.313, 1.231, 24.395], [7.056, 1.231, 22.81], [0.551, 9.917, 21.087], [6.002, 6.412, 21.147], [9.785, 1.234, 23.011], [4.53, 1.224, 23.01], [2.875, 2.774, 20.323], [6.183, 4.753, 19.059], [4.535, 4.727, 23.019], [3.065, 8.222, 24.407], [5.886, 3.165, 21.126], [4.879, 6.442, 19.061], [8.313, 4.73, 24.398], [9.687, 10.274, 19.08], [5.647, 9.976, 23.299], [0.555, 3.035, 21.195], [3.262, 10.047, 21.278], [3.733, 5.127, 20.175], [1.81, 1.235, 22.822], [4.533, 8.224, 23.016], [8.542, 1.574, 18.658], [7.023, 6.482, 24.777], [5.02, 1.314, 19.685], [0.404, 6.481, 23.307], [5.652, 6.477, 23.304], [3.068, 4.724, 24.412], [9.89, 3.023, 19.428], [9.923, 9.983, 17.222], [6.114, 8.011, 19.219], [4.308, 9.42, 17.61], [1.976, 7.806, 13.66], [0.147, 9.547, 15.712], [7.382, 3.549, 16.882], [6.267, 8.746, 15.931], [9.766, 5.35, 14.174], [0.91, 2.264, 15.229], [1.097, 7.781, 18.868], [5.928, 7.159, 15.469], [0.724, 3.19, 13.676], [5.895, 5.994, 16.916], [7.231, 6.643, 14.447], [8.838, 2.762, 14.62], [6.05, 10.354, 16.848], [0.314, 0.573, 14.873], [4.377, 6.638, 14.953], [5.065, 1.448, 16.832], [2.395, 5.18, 15.287], [9.609, 3.81, 13.343], [8.65, 4.835, 19.014], [4.958, 0.507, 14.388], [1.728, 8.89, 16.203], [8.947, 3.901, 11.792], [-0.147, 2.706, 16.874], [4.815, 3.632, 15.1], [2.597, 8.47, 17.72], [7.389, 5.128, 17.622], [8.935, 6.672, 15.099], [8.509, 2.229, 16.35], [0.52, 1.33, 19.287], [4.409, 1.92, 15.286], [6.635, 10.366, 18.622], [7.618, 0.627, 16.055], [2.38, 9.974, 19.086], [3.649, 7.872, 19.886], [4.049, 4.974, 16.107], [2.885, 6.377, 13.996]]}, "run_times": ["melt and quench of 2 cells with the learned potential PET-MAD, 64 runs (180 atoms): 3,320 to 6,117 s each on 4 vCPUs (AMD EPYC, Intel Xeon).", "r²SCAN relaxation, 128 runs (180 atoms): 128 to 906 s each on 16 vCPUs (AMD EPYC, Intel Xeon).", "HSE06 single point, 4 runs (180 atoms): 454 to 671 s each on 16 vCPUs (AMD EPYC)."]}